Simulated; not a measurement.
{"formula": "Sr6RhGa2", "space_group": "P-62m", "property": "plasma frequency and Fermi velocity", "method": {"name": "r²SCAN", "program": "The DFT code and BoltzTraP2 26.3.1", "known_error": "In our tests on 28 metals, its plasma frequencies missed the measured ones by 13% in the median and were mostly too high, most of all in the magnets Fe and FeSn, at 1.7 and 2.6 times the measured."}, "notes": ["BoltzTraP2 interpolated the bands from 405 irreducible k-points. The sums over the Fermi surface are at 300 K, without spin–orbit coupling. The plasma frequency is Drude's, unscreened. All electrons are taken to have one mean free path λ, which isn't calculated. Correlations that make electrons heavier are left out."], "structure": {"cell": {"a": 8.94, "c": 4.44}, "sites": [["Sr", "3f", 0.414, 0, 0], ["Sr", "3g", 0.7589, 0, 0.5], ["Rh", "1a", 0, 0, 0], ["Ga", "2d", "1/3", "2/3", 0.5]], "relaxed_in": "r²SCAN", "starting_structure": "a calculated one from the Alexandria database"}, "values": {"plasma_frequency_eV": 1.92, "rms_fermi_velocity_1e5_m_per_s": 3.58, "resistivity_times_mean_free_path_1e-16_ohm_m2": 55.4, "lowest_plasma_frequency_eV": 1.35, "highest_plasma_frequency_eV": 2.73, "resistivity_times_mean_free_path_along_best_axis_1e-16_ohm_m2": 34.3, "resistivity_times_mean_free_path_along_worst_axis_1e-16_ohm_m2": 80.0}, "ground_state": {"method": "r²SCAN", "program": "dft", "energy_above_hull_meV_per_atom": 85, "magnetic_order": "none"}, "notes_on_the_results": {"notes": ["The plasma frequency is 1.35 eV in the ab plane and 2.73 along c, with a root mean square of 1.92. On their own k-mesh, these sums have 0.38 states per eV and atom at the Fermi level.", "The resistivity times λ is 80.0 × 10⁻¹⁶ Ω m² in the ab plane and 34.3 along c, with a harmonic mean of 55.4."]}, "run_times": {"this_property": ["r²SCAN single point with band energies (9 atoms, 225 k-points, bands at 36 k-points): 28 s on 4 vCPUs (AMD EPYC).", "r²SCAN single point with band energies, 6 runs (9 atoms, 225 k-points): from 13 s (bands at 80 k-points) to 27 s (bands at 320 k-points) on 16 vCPUs (AMD EPYC), summing to 2.0 min.", "BoltzTraP2, band interpolation and Boltzmann transport, 4 runs (9 atoms, 6 bands): from 4 s (36 irreducible k-points) to 5 s (405 irreducible k-points) on 4 vCPUs (AMD EPYC), summing to 17 s.", "Together these used 36 vCPU-minutes."]}}